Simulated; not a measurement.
{"material": "amorphous SiO₂/largely crystalline HfO₂ with an oxide layer of Na", "family": "dipole layers between amorphous silica and largely crystalline hafnia", "design": {"dopant": "Na", "codopant": null, "share": 50}, "added_cations_1e14_per_cm2": {"Na": 7.26}, "method": "Learned potentials made this structure. NEP89 quenched the two films, and PET-MAD relaxed them, and then, with every mass set to 25 u, melted the middle of the stack at 5000 K, held it at 3200 K for 4.5 ps, cooled it to 1400 K in 9 ps and then to 100 K, and relaxed it. r²SCAN at 500 eV (PAW, Γ point, dipole correction) then relaxed it for up to 12 steps, towards 0.12 eV/Å. Atoms tagged 0 stayed where the potentials put them, and those tagged 2 moved as one body. The undoped stacks' and crystalline oxides' values were calculated beforehand in the DFT code, with the same PAW files. A threshold shift is the vacuum step of a blank, which is the same stack with a layer of HfO₂, less this stack's.", "check_against_measurements": "This method missed its check: for six elements, differences between mean shifts were 0.32 V off, where 0.25 was allowed and predicting no change gives 0.44. That supports a large change's direction, and not its size. The other quantities are unchecked. No measured shift was compared for Na.", "limits": "There is no silicon channel, gate metal or fixed charge, and the layer was put at the interface by hand. The potentials have no explicit long-range electrostatics. PET-MAD's energies favour large dipoles more than r²SCAN's do, so it probably exaggerates differences between layers. The slab's free faces can set its gap. The melt's height is fixed by an assumed volume for each oxide, which the added thickness mostly repeats.", "note": "This is one small glass. Its step scatters from glass to glass by 0.6 to 1.2 V, depending on the layer, so only the mean of many is a prediction. A state's shares are as the DFT code divides it among the atoms, and another division would give other shares.", "zero_of_the_shifts": "The blank only adds HfO₂ to HfO₂, which should shift nothing, yet its vacuum step lies 0.26 ± 0.05 V from that of the stack with no layer, for an unknown cause. So the zero of these shifts is unsure by about that much, and those from the blank were mostly more negative than the measured ones.", "threshold_shift_of_all_cells_V": {"mean": -1.595, "standard_error": 0.097, "cells": 127, "mean_from_the_stack_with_no_layer": -1.33}, "r2SCAN": {"vacuum_step_hafnia_less_silica_eV": 0.976, "slab_gap_eV": 3.377, "highest_filled_state_shares": {"Si": 0.0, "O": 0.94, "Hf": 0.05, "Na": 0.01}, "lowest_empty_state_shares": {"Si": 0.24, "O": 0.64, "Hf": 0.0, "Na": 0.12}, "threshold_shift_V": -2.841, "largest_force_left_eV_per_angstrom": 0.104, "dopants": {"Na": {"effective_coordination_number": 4.02, "oxygen_bond_angstrom": 2.394, "share_of_its_oxygens_on_Si": 0.6, "share_of_its_oxygens_on_Hf": 0.48}}, "Si_O_Si_bridges": 45, "oxygens_on_one_Si": 6, "O_O_bonds": 0}, "structure_from_the_learned_potentials": {"cell_angstrom": [10.5, 10.5, 28.0], "elements": "Si O O O O Si O Si O O O O O O O O Si O O O O Si Si O Si Si Si Si O O O O O O O O O Si O O O Si Si O O O Si O Si Si Si Si O O Si O O O O O O O Si Si O O Si Si O Si O O O O O O O Hf O O O O O O Hf Hf Hf Hf Hf Hf Hf O O Hf Hf Hf Hf Hf Hf Hf Hf Hf Hf O O O O O Hf O O O Hf O O Hf O O O O O O O O O O O O O Hf O O Hf O O O O O Hf O O O O O Na O O O Na Na Na Na O Na Na Na", "tags": "000001100110010111111111100010001000000110111110011101001001010011111110221112121112121112222121111112212212211121221112221222122211222211122112111111111111", "positions_angstrom": [[9.438, 1.567, 7.352], [3.667, 6.087, 7.512], [10.252, 8.343, 5.732], [7.912, 2.169, 7.505], [0.241, 3.894, 8.634], [1.153, 8.249, 11.834], [5.212, 1.578, 14.543], [0.986, 3.529, 7.26], [6.335, 0.138, 7.267], [6.937, 5.524, 11.523], [4.774, 10.095, 10.382], [3.45, 8.221, 9.035], [4.907, 9.695, 5.375], [1.433, 1.97, 10.91], [9.073, 8.654, 8.231], [1.578, 4.087, 12.453], [2.084, 5.437, 11.648], [7.206, 0.395, 11.02], [1.407, 5.486, 10.135], [4.434, 10.046, 12.955], [2.784, 8.562, 11.509], [6.439, 6.922, 10.784], [8.408, 1.228, 11.738], [3.649, 5.488, 11.648], [10.423, 5.086, 9.675], [6.342, 1.71, 7.622], [2.511, 9.424, 8.445], [1.383, 8.343, 5.935], [9.851, 0.809, 15.606], [2.467, 2.821, 7.383], [5.47, 8.047, 7.315], [5.261, 2.635, 6.806], [7.98, 2.813, 11.642], [9.355, 0.16, 6.572], [1.267, 4.969, 6.586], [10.402, 2.577, 6.496], [9.43, 6.233, 8.972], [3.481, 10.419, 5.787], [10.253, 1.352, 8.746], [1.65, 10.281, 9.544], [5.554, 6.554, 9.405], [2.72, 5.62, 6.265], [4.437, 1.204, 13.19], [7.206, 4.102, 9.419], [5.783, 1.741, 9.174], [5.431, 7.878, 11.692], [1.596, 2.465, 12.474], [7.583, 8.795, 5.987], [6.082, 9.27, 6.452], [5.738, 0.9, 10.563], [4.294, 9.115, 11.607], [9.265, 7.763, 9.593], [2.229, 6.995, 5.502], [9.764, 0.632, 11.054], [9.071, 9.065, 6.643], [2.196, 9.582, 5.217], [0.314, 2.097, 13.368], [1.453, 8.596, 7.541], [3.56, 4.339, 5.599], [7.798, 7.737, 10.348], [3.37, 10.364, 7.427], [0.046, 8.156, 10.506], [4.518, 7.212, 8.324], [3.714, 2.834, 6.286], [8.502, 0.917, 13.332], [9.479, 4.655, 10.915], [9.559, 1.738, 14.323], [7.883, 4.245, 10.821], [2.92, 1.784, 13.101], [0.541, 0.895, 10.08], [5.119, 1.812, 11.775], [3.457, 1.497, 5.356], [0.263, 9.704, 20.757], [3.767, 1.93, 20.965], [0.246, 2.86, 17.274], [8.911, 3.04, 15.029], [0.003, 8.664, 16.85], [7.266, 0.458, 22.346], [5.442, 0.476, 18.391], [7.262, 9.704, 20.759], [5.532, 3.234, 19.234], [4.883, 5.998, 15.838], [2.137, 3.131, 19.099], [5.514, 6.865, 22.777], [7.09, 4.427, 18.651], [3.765, 0.456, 22.344], [8.845, 1.997, 17.034], [7.253, 9.878, 18.486], [2.999, 5.209, 15.902], [2.014, 8.295, 21.241], [9.015, 3.048, 21.261], [9.013, 4.422, 22.73], [2.015, 1.608, 22.781], [9.02, 7.248, 17.051], [5.514, 8.295, 21.241], [0.25, 9.622, 18.57], [2.239, 2.183, 17.042], [5.474, 1.626, 16.622], [5.583, 7.237, 17.354], [3.867, 4.373, 18.77], [3.643, 9.807, 18.419], [7.264, 5.714, 22.356], [3.764, 5.715, 22.355], [5.592, 8.511, 19.09], [9.014, 6.864, 22.776], [5.513, 9.669, 22.708], [7.209, 8.503, 16.951], [2.012, 4.422, 22.73], [5.515, 3.047, 21.262], [2.136, 6.542, 14.918], [1.242, 6.676, 12.327], [1.724, 0.466, 18.15], [0.264, 5.714, 22.354], [2.319, 5.308, 17.783], [3.762, 4.455, 20.776], [0.265, 0.458, 22.344], [8.934, 3.458, 19.023], [9.091, 0.528, 18.452], [2.104, 3.46, 15.454], [0.263, 4.456, 20.775], [5.514, 4.423, 22.73], [7.265, 4.456, 20.775], [2.009, 8.622, 19.149], [0.264, 1.933, 20.966], [9.017, 9.667, 22.709], [2.013, 6.864, 22.774], [3.98, 8.46, 17.033], [3.764, 7.178, 20.959], [0.263, 7.178, 20.958], [9.014, 8.294, 21.241], [10.096, 5.918, 18.025], [7.038, 3.145, 17.069], [2.016, 3.047, 21.261], [9.015, 1.607, 22.783], [7.264, 7.178, 20.958], [7.266, 1.932, 20.967], [3.612, 0.7, 16.631], [7.261, 0.637, 16.645], [0.363, 4.32, 18.644], [5.517, 1.607, 22.784], [2.015, 9.669, 22.71], [9.032, 6.583, 15.26], [8.932, 8.503, 19.085], [3.76, 9.703, 20.756], [0.217, 7.531, 14.354], [7.383, 5.974, 17.463], [4.083, 3.222, 17.103], [0.647, 9.181, 12.973], [4.17, 6.727, 13.506], [7.545, 5.429, 7.804], [2.178, 8.831, 15.643], [4.93, 4.074, 10.464], [5.265, 5.765, 18.723], [8.195, 9.725, 15.063], [0.154, 4.601, 14.508], [7.467, 4.874, 15.318]]}, "structure_after_r2SCAN": {"cell_angstrom": [10.5, 10.5, 28.0], "elements": "Si O O O O Si O Si O O O O O O O O Si O O O O Si Si O Si Si Si Si O O O O O O O O O Si O O O Si Si O O O Si O Si Si Si Si O O Si O O O O O O O Si Si O O Si Si O Si O O O O O O O Hf O O O O O O Hf Hf Hf Hf Hf Hf Hf O O Hf Hf Hf Hf Hf Hf Hf Hf Hf Hf O O O O O Hf O O O Hf O O Hf O O O O O O O O O O O O O Hf O O Hf O O O O O Hf O O O O O Na O O O Na Na Na Na O Na Na Na", "tags": "000001100110010111111111100010001000000110111110011101001001010011111110221112121112121112222121111112212212211121221112221222122211222211122112111111111111", "positions_angstrom": [[9.438, 1.567, 7.352], [3.667, 6.087, 7.512], [10.252, 8.343, 5.732], [7.912, 2.169, 7.505], [0.241, 3.894, 8.634], [1.125, 8.204, 11.832], [5.133, 1.505, 14.484], [0.986, 3.529, 7.26], [6.335, 0.138, 7.267], [6.914, 5.465, 11.482], [4.727, 10.04, 10.337], [3.45, 8.221, 9.035], [4.907, 9.695, 5.375], [1.381, 1.953, 10.887], [9.073, 8.654, 8.231], [1.509, 4.023, 12.436], [2.038, 5.376, 11.667], [7.172, 0.332, 10.877], [1.407, 5.443, 10.129], [4.41, 9.981, 12.904], [2.747, 8.512, 11.478], [6.426, 6.874, 10.77], [8.363, 1.136, 11.643], [3.608, 5.432, 11.688], [10.414, 5.076, 9.679], [6.342, 1.71, 7.622], [2.511, 9.424, 8.445], [1.383, 8.343, 5.935], [9.756, 0.559, 15.47], [2.467, 2.821, 7.383], [5.47, 8.047, 7.315], [5.261, 2.635, 6.806], [7.961, 2.733, 11.552], [9.355, 0.16, 6.572], [1.267, 4.969, 6.586], [10.402, 2.577, 6.496], [9.43, 6.233, 8.972], [3.481, 10.419, 5.787], [10.253, 1.352, 8.746], [1.649, 10.27, 9.53], [5.547, 6.532, 9.386], [2.72, 5.62, 6.265], [4.377, 1.13, 13.14], [7.194, 4.073, 9.371], [5.72, 1.724, 9.147], [5.407, 7.826, 11.661], [1.519, 2.404, 12.474], [7.583, 8.795, 5.987], [6.082, 9.27, 6.452], [5.687, 0.846, 10.514], [4.261, 9.054, 11.569], [9.25, 7.757, 9.594], [2.229, 6.995, 5.502], [9.727, 0.529, 10.988], [9.071, 9.065, 6.643], [2.196, 9.582, 5.217], [0.196, 1.964, 13.265], [1.453, 8.596, 7.541], [3.56, 4.339, 5.599], [7.779, 7.7, 10.337], [3.37, 10.364, 7.427], [0.026, 8.161, 10.496], [4.518, 7.212, 8.324], [3.714, 2.834, 6.286], [8.403, 0.751, 13.21], [9.451, 4.622, 10.891], [9.463, 1.532, 14.23], [7.867, 4.19, 10.779], [2.857, 1.687, 13.023], [0.523, 0.86, 10.072], [5.086, 1.747, 11.736], [3.457, 1.497, 5.356], [0.066, 9.326, 20.525], [3.57, 1.552, 20.733], [0.072, 2.546, 17.097], [8.756, 2.792, 14.936], [-0.241, 8.358, 16.586], [7.069, 0.08, 22.114], [5.26, 0.11, 18.247], [7.065, 9.326, 20.527], [5.326, 2.87, 18.975], [4.708, 5.666, 15.618], [1.96, 2.772, 18.865], [5.317, 6.487, 22.545], [6.883, 4.117, 18.445], [3.568, 0.078, 22.112], [8.667, 1.711, 16.925], [7.076, 9.522, 18.286], [2.812, 4.879, 15.692], [1.817, 7.917, 21.01], [8.818, 2.67, 21.029], [8.816, 4.044, 22.498], [1.818, 1.23, 22.549], [8.808, 6.911, 16.804], [5.318, 7.917, 21.009], [0.053, 9.262, 18.344], [2.038, 1.854, 16.829], [5.31, 1.358, 16.576], [5.404, 6.913, 17.147], [3.668, 4.049, 18.555], [3.442, 9.46, 18.198], [7.066, 5.336, 22.124], [3.567, 5.337, 22.123], [5.413, 8.135, 18.862], [8.816, 6.486, 22.544], [5.316, 9.291, 22.476], [7.012, 8.186, 16.706], [1.815, 4.044, 22.498], [5.318, 2.669, 21.03], [1.929, 6.246, 14.784], [1.179, 6.628, 12.274], [1.515, 0.094, 17.885], [0.067, 5.336, 22.122], [2.111, 4.973, 17.574], [3.565, 4.077, 20.544], [0.068, 0.08, 22.112], [8.739, 3.113, 18.784], [8.916, 0.179, 18.283], [1.87, 3.152, 15.255], [0.066, 4.078, 20.543], [5.317, 4.045, 22.498], [7.068, 4.079, 20.543], [1.812, 8.261, 18.902], [0.068, 1.555, 20.734], [8.82, 9.289, 22.477], [1.816, 6.486, 22.543], [3.805, 8.149, 16.79], [3.567, 6.8, 20.728], [0.066, 6.8, 20.726], [8.818, 7.916, 21.01], [9.894, 5.553, 17.73], [6.859, 2.854, 16.878], [1.819, 2.669, 21.029], [8.818, 1.229, 22.551], [7.067, 6.8, 20.726], [7.069, 1.554, 20.735], [3.464, 0.403, 16.463], [7.095, 0.344, 16.508], [0.196, 4.009, 18.434], [5.32, 1.229, 22.552], [1.818, 9.292, 22.478], [8.814, 6.249, 15.008], [8.735, 8.126, 18.843], [3.562, 9.325, 20.524], [0.016, 7.306, 14.211], [7.184, 5.661, 17.256], [3.862, 2.936, 16.868], [0.618, 9.094, 13.002], [4.111, 6.642, 13.559], [7.547, 5.432, 7.788], [1.934, 8.578, 15.484], [4.914, 4.006, 10.556], [5.074, 5.423, 18.503], [8.116, 9.487, 14.947], [-0.124, 4.423, 14.573], [7.182, 4.53, 15.115]]}, "run_times": ["melt and quench of 2 cells with the learned potential PET-MAD, 64 runs (156 atoms): 2,113 to 5,849 s each on 4 vCPUs (AMD EPYC, Intel Xeon).", "r²SCAN relaxation, 127 runs (156 atoms): 108 to 734 s each on 16 vCPUs (AMD EPYC, Intel Xeon).", "HSE06 single point, 4 runs (156 atoms): 373 to 751 s each on 16 vCPUs (AMD EPYC, Intel Xeon)."]}